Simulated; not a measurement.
{"formula": "Ti2Cr2C3", "space_group": "C2/m", "property": "altermagnetism and spin splitting", "method": {"name": "r²SCAN", "program": "dft", "known_error": "Its classing of a given order agreed with a second analysis for all 137 antiferromagnets in our tests, so it is as sure as the calculated order and structure."}, "notes": ["In the calculated order, spins are opposed in half of the Cr–Cr pairs at 2.67 Å and in all at 2.99 Å. The real crystal's pattern can be another.", "The remaining notes are on the crystal's structure and ground state.", "r²SCAN puts the magnetic metals Cr, Fe and Co too low in energy beside many of their compounds, so one that has been made can seem unstable, most of all where that element is among its competing phases.", "r²SCAN can give a metal moments that are too large, or that the real one lacks, and can choose the wrong order."], "caution": "The crystal's structure or ground state is in some doubt; see the notes after the results.", "values": {"is_altermagnet": false, "largest_spin_moment_within_a_sphere_μB": 1.11}, "structure": {"cell": {"a": 10.034, "b": 2.995, "c": 5.098, "beta": 106.27}, "sites": [["Ti", "4i", 0.382, 0, 0.1383], ["Cr", "4i", 0.1477, 0, 0.3466], ["C", "2a", 0, 0, 0], ["C", "4i", 0.2438, 0, 0.7428]], "relaxed_in": "r²SCAN", "starting_structure": "a calculated one, made by putting other elements into a structure from the Materials Project or the Crystallography Open Database and relaxing it with the learned potential PET-OMat"}, "ground_state": {"method": "r²SCAN", "program": "dft", "energy_above_hull_meV_per_atom": 27, "magnetic_order": "antiferromagnetic"}, "notes_on_the_results": {"notes": ["It isn't an altermagnet, since a translation takes one spin's atoms to the other's, which makes the two spins' bands the same at every k-point. None of the orders that were searched is one.", "The remaining notes are on the crystal's structure and ground state.", "In its magnetic order, a distortion strains the crystal by up to 0.2%, which is averaged out in the structure that is given."]}}